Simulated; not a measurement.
{"guest": "H", "face": "Ni(111)", "about": "H on the face and between the atoms under it. That bears on whether it gathers at the face of a growing film of Ni, or is buried in it.", "coverage": "5 H atoms in the cell, or 10.5 on each nm². One goes under the face while the others stay on their sites.", "method": "Plane-wave PAW DFT in VASP 6.6.1, with its usual datasets at 450 eV. rev-vdW-DF2 made the structures, from the proposals of the learned potential PET-MAD. RPBE, BEEF-vdW and r²SCAN+rVV10 are single points on those, with all lengths scaled to each one's own lattice. The face is an ideal one, in a small cell with no other defect, and energies are electronic unless they say otherwise. The slab is Ni54, 10.1 Å thick with its lowest 18 atoms held, in a cell of 0.48 nm² by 23.6 Å. Its k-mesh is 3×3 for structures and 5×5 for energies, which are extrapolated from a Gaussian smearing of 0.2 eV, and have a dipole correction. The slab is a ferromagnet in every run, and rev-vdW-DF2's nonlocal term has its form for spin. Against rev-vdW-DF2's, lengths are +1.8% in RPBE, +1.2% in BEEF-vdW, -0.6% in r²SCAN+rVV10. A depth is measured from the surface that a ball of radius 4 Å traces as it rolls over the film's nuclei. An atom is on the face where that is negative, shallow down to 2.15 Å, and deep from there to 4.3 Å.", "search": "PET-MAD relaxed 64 layers on the lone atom's sites, and DFT 2 of them. The layer is the lowest whose atoms all stay apart and on the face. The atom that goes under is PET-MAD's most weakly bound, among those whose removal moves no other by over 0.9 Å, if there are any. PET-MAD relaxed 367 starts of that atom, on the face and under it, and found 32 minima that leave the other atoms on their sites. DFT relaxed the lowest few of each zone, and also started in up to three shallow holes where PET-MAD has no minimum. A zone's state is the lowest that ended there. Any structure in which whole planes of the film had slid was set aside, even if lower, since these values are for the unfaulted film. PET-MAD then tried 96 bands between near minima, and 48 pushes of the atom. A top is the highest saddle that DFT converged on the lowest route that was found between two states, and was followed down on both sides. A route may begin at any site on the face whose depth is less than −0.8 Å, since moves along the face are taken to be easier. A lower state or route may exist, and a hop this near the face needn't have the bulk's barrier.", "known_errors": ["Our check against measurements, mostly quoted ones, had only lone atoms in pure metals, with no halogen and only two on a lattice site. It added the interstitials' zero-point energies. For the deepest H's energy against the enthalpy of solution in the bulk, in 14 cases (H), rev-vdW-DF2 was off by a mean 0.11 eV (24% of their mean size), and by 21% in the changes between them, which met our mark. The first figure is 42% in RPBE, 52% in BEEF-vdW and 23% in r²SCAN+rVV10. For the face's state against the deepest, beside the enthalpy of segregation, in 15 cases (C, S, Si and H), rev-vdW-DF2 was off by a mean 0.29 eV (23% of their mean size), and by 56% in the changes between them, which missed our mark. The first figure is 25% in RPBE, 25% in BEEF-vdW and 30% in r²SCAN+rVV10. Those on a lattice site were off by 0.70 eV (50%) and 0.75 eV (79%), against measurements that we had marked beforehand as weak.", "For the barriers against measured ones, most of which are of diffusion in the bulk and were set beside the inner hop's, in 15 cases (C, H, N and O), rev-vdW-DF2 was off by a mean 0.24 eV (18% of their mean size), and by 34% in the changes between them, which missed our mark. The first figure is 17% in RPBE, 19% in BEEF-vdW and 19% in r²SCAN+rVV10.", "In random samples, the differences between a case's states and tops moved by a mean 0.01 eV (1% of their mean size) and at most 0.10 eV, in 174 cases, with two more k-points each way in rev-vdW-DF2. Lone atoms' formation energies then moved by a mean 0.01 eV (1% of their mean size) and at most 0.14 eV, in 171 cases. The Bader charges' grid wasn't tested.", "Our DFT code, a second code with its own datasets, differed on the energies between states and tops by a mean 0.02 eV (1% of their mean size) and at most 0.14 eV, in 122 cases, and in r²SCAN+rVV10 by a mean 0.02 eV (1% of their mean size) and at most 0.15 eV, in 122 cases. It didn't repeat the formation energies.", "On lattice sites, a larger slab moved those differences in rev-vdW-DF2 by a mean 0.11 eV (13% of their mean size) and at most 0.53 eV, in 18 cases, and the formation energies by a mean 0.09 eV (5% of their mean size) and at most 0.59 eV, in 20 cases.", "Between the atoms, a larger slab moved those differences in rev-vdW-DF2 by a mean 0.08 eV (4% of their mean size) and at most 0.37 eV, in 9 cases, and the formation energies by a mean 0.05 eV (4% of their mean size) and at most 0.20 eV, in 9 cases.", "With three times the starts, on the same potential, 1 of 119 states and 1 of 15 tops were new or over 0.05 eV lower."], "states": {"on the face": {"mean_formation_energy_eV": {"from": "½ H2, in the gas", "rev-vdW-DF2": -0.55, "RPBE": -0.4, "BEEF-vdW": -0.34, "r²SCAN+rVV10": -0.61, "range": "0.27 eV, 57% of their mean size", "signs": "agree"}, "in_rev-vdW-DF2": {"depth_Å": -1.14, "height_over_the_clean_face's_outermost_atoms_Å": 0.94, "nearest_neighbours_Å": {"Ni": [1.69, 1.69, 1.69]}, "nearest_other_guest_Å": 2.56, "bader_charge_e": -0.2, "largest_move_of_a_film_atom_Å": 0.1, "strain_energy_of_the_film_without_its_guests_on_the_structures_mesh_eV": 0.06, "change_of_the_cell's_moment_μB": -2.3, "wavenumbers_cm-1": "917 929 1162", "it_and_its_neighbours_Å": "H 0.00 0.00 0.94; Ni 0.03 -1.40 0.00; Ni -1.20 0.73 0.00; Ni 1.27 0.74 0.10; H 2.56 -0.01 0.94; H 0.09 -4.22 0.93; H 1.27 2.22 0.94; H -1.18 3.59 0.96"}}, "shallow": {"energy_over_that_on_the_face_eV": {"rev-vdW-DF2": 0.59, "RPBE": 0.54, "BEEF-vdW": 0.56, "r²SCAN+rVV10": 0.63, "range": "0.09 eV, 16% of their mean size", "signs": "agree"}, "in_rev-vdW-DF2": {"depth_Å": 0.7, "height_over_the_clean_face's_outermost_atoms_Å": -0.9, "nearest_neighbours_Å": {"Ni": [1.75, 1.75, 1.76, 1.82, 1.83, 1.83]}, "nearest_other_guest_Å": 2.39, "bader_charge_e": -0.17, "largest_move_of_a_film_atom_Å": 0.09, "strain_energy_of_the_film_without_its_guests_on_the_structures_mesh_eV": 0.15, "change_of_the_cell's_moment_μB": -2.4, "wavenumbers_cm-1": "747 823 869", "it_and_its_neighbours_Å": "H 0.00 0.00 -0.90; Ni -1.24 0.74 0.08; Ni 1.24 0.74 0.08; Ni 0.00 -1.49 0.02; Ni 0.00 1.45 -2.01; Ni -1.26 -0.73 -2.00; Ni 1.26 -0.73 -2.00; H 0.00 4.24 0.96; H -2.44 0.02 0.96; H 2.44 0.02 0.96; H 0.00 1.45 1.00"}}, "deep": {"energy_over_that_on_the_face_eV": {"rev-vdW-DF2": 0.64, "RPBE": 0.6, "BEEF-vdW": 0.62, "r²SCAN+rVV10": 0.7, "range": "0.10 eV, 16% of their mean size", "signs": "agree"}, "in_rev-vdW-DF2": {"depth_Å": 2.95, "height_over_the_clean_face's_outermost_atoms_Å": -2.99, "nearest_neighbours_Å": {"Ni": [1.78, 1.78, 1.78, 1.78, 1.78, 1.79]}, "nearest_other_guest_Å": 4.2, "bader_charge_e": -0.17, "largest_move_of_a_film_atom_Å": 0.09, "strain_energy_of_the_film_without_its_guests_on_the_structures_mesh_eV": 0.12, "change_of_the_cell's_moment_μB": -2.4, "wavenumbers_cm-1": "807 815 826", "it_and_its_neighbours_Å": "H 0.00 0.00 -2.99; Ni 1.26 -0.72 -4.02; Ni -1.26 -0.72 -4.01; Ni 0.00 1.46 -4.02; Ni 1.26 0.73 -1.95; Ni -0.01 -1.45 -1.94; Ni -1.26 0.72 -1.95; H 1.23 3.52 0.98; H -1.20 -0.69 0.97; H 3.66 -0.69 0.98; H 1.24 0.72 1.00"}}}, "barriers": {"rates": "By transition-state theory for one atom, at kT/h over the highest in free energy of the top and the two states, with no tunnelling or count of equivalent paths. Only that atom vibrates, harmonically and as in rev-vdW-DF2, with modes under 50 cm⁻¹ raised to that. At a top it has the two modes across its own motion.", "°C": [200, 300, 400], "from the face to the shallow state": {"route": "PET-MAD's route has 1 saddle. DFT tried the tops of 3 routes.", "inward": {"barrier_eV": {"rev-vdW-DF2": 0.82, "RPBE": 0.76, "BEEF-vdW": 0.78, "r²SCAN+rVV10": 0.86, "range": "0.10 eV, 12% of their mean size"}, "rev-vdW-DF2_zero_point_change_to_the_top_eV": 0.02, "rev-vdW-DF2_prefactor_at_300_°C_per_s": "9.5e+12", "log10_rate_constant_per_s": {"rev-vdW-DF2": [4.0, 5.6, 6.7], "RPBE": [4.6, 6.1, 7.2], "BEEF-vdW": [4.4, 5.9, 7.0], "r²SCAN+rVV10": [3.5, 5.2, 6.4], "range": [1.1, 0.9, 0.8]}}, "outward": {"barrier_eV": {"rev-vdW-DF2": 0.23, "RPBE": 0.21, "BEEF-vdW": 0.22, "r²SCAN+rVV10": 0.22, "range": "0.02 eV, 9% of their mean size"}, "rev-vdW-DF2_zero_point_change_to_the_top_eV": 0.06, "rev-vdW-DF2_prefactor_at_300_°C_per_s": "8.1e+12", "log10_rate_constant_per_s": {"rev-vdW-DF2": [9.8, 10.3, 10.7], "RPBE": [10.0, 10.5, 10.9], "BEEF-vdW": [9.9, 10.5, 10.8], "r²SCAN+rVV10": [9.9, 10.4, 10.8], "range": [0.2, 0.2, 0.2]}}, "top_in_rev-vdW-DF2": {"depth_Å": -0.16, "height_over_the_clean_face's_outermost_atoms_Å": -0.06, "nearest_neighbours_Å": {"Ni": [1.52, 1.56, 1.56], "H": [1.97]}, "nearest_other_guest_Å": 1.97, "bader_charge_e": -0.2, "largest_move_of_a_film_atom_Å": 0.18, "strain_energy_of_the_film_without_its_guests_on_the_structures_mesh_eV": 0.29, "change_of_the_cell's_moment_μB": -2.4, "wavenumbers_cm-1": "1510 1876", "it_and_its_neighbours_Å": "H 0.00 0.00 -0.06; Ni 0.00 -1.52 0.02; Ni 1.28 0.88 0.11; Ni -1.28 0.88 0.11; H 0.00 1.65 1.01; H -3.70 -2.08 0.97; H -2.45 0.10 0.98; H 2.45 0.10 0.98"}, "minima_on_its_two_sides_in_rev-vdW-DF2": {"outer": {"is": "on the face", "depth_Å": -1.11, "eV_against_the_top_on_the_structures_mesh": -0.55}, "inner": {"is": "shallow", "depth_Å": 0.68, "eV_against_the_top_on_the_structures_mesh": -0.25}}}, "from the shallow state to the deep state": {"route": "PET-MAD's route has 2 saddles, of which DFT tried the highest 2.", "inward": {"barrier_eV": {"rev-vdW-DF2": 0.49, "RPBE": 0.48, "BEEF-vdW": 0.47, "r²SCAN+rVV10": 0.53, "range": "0.06 eV, 12% of their mean size"}, "rev-vdW-DF2_zero_point_change_to_the_top_eV": 0.06, "rev-vdW-DF2_prefactor_at_300_°C_per_s": "8.1e+12", "log10_rate_constant_per_s": {"rev-vdW-DF2": [7.0, 8.1, 8.8], "RPBE": [7.2, 8.2, 8.9], "BEEF-vdW": [7.2, 8.3, 9.0], "r²SCAN+rVV10": [6.7, 7.8, 8.6], "range": [0.5, 0.5, 0.4]}}, "outward": {"barrier_eV": {"rev-vdW-DF2": 0.44, "RPBE": 0.42, "BEEF-vdW": 0.42, "r²SCAN+rVV10": 0.46, "range": "0.04 eV, 9% of their mean size"}, "rev-vdW-DF2_zero_point_change_to_the_top_eV": 0.05, "rev-vdW-DF2_prefactor_at_300_°C_per_s": "8.1e+12", "log10_rate_constant_per_s": {"rev-vdW-DF2": [7.7, 8.6, 9.2], "RPBE": [7.8, 8.8, 9.4], "BEEF-vdW": [7.8, 8.8, 9.4], "r²SCAN+rVV10": [7.4, 8.4, 9.1], "range": [0.4, 0.4, 0.3]}}, "top_in_rev-vdW-DF2": {"depth_Å": 1.71, "height_over_the_clean_face's_outermost_atoms_Å": -1.92, "nearest_neighbours_Å": {"Ni": [1.54, 1.54, 1.54]}, "nearest_other_guest_Å": 3.24, "bader_charge_e": -0.19, "largest_move_of_a_film_atom_Å": 0.12, "strain_energy_of_the_film_without_its_guests_on_the_structures_mesh_eV": 0.31, "change_of_the_cell's_moment_μB": -2.6, "wavenumbers_cm-1": "1647 1681", "it_and_its_neighbours_Å": "H 0.00 0.00 -1.92; Ni 1.33 -0.77 -1.98; Ni 0.00 1.54 -1.98; Ni -1.34 -0.77 -1.98; H 1.24 2.09 0.97; H -1.19 -2.11 0.96; H 3.66 -2.11 1.01; H 1.22 -0.70 0.99"}, "minima_on_its_two_sides_in_rev-vdW-DF2": {"outer": {"is": "shallow", "depth_Å": 0.71, "eV_against_the_top_on_the_structures_mesh": -0.48}, "inner": {"is": "deep", "depth_Å": 2.3, "eV_against_the_top_on_the_structures_mesh": -0.19}}}}, "run_times": ["rev-vdW-DF2 single points on a crystal at several volumes in VASP (1 atoms): 356 s on 16 vCPUs (AMD EPYC).", "RPBE single points on a crystal at several volumes in VASP (1 atoms): 41 s on 16 vCPUs (AMD EPYC).", "BEEF-vdW single points on a crystal at several volumes in VASP (1 atoms): 380 s on 16 vCPUs (AMD EPYC).", "r²SCAN+rVV10 single points on a crystal at several volumes in VASP (1 atoms): 106 s on 16 vCPUs (AMD EPYC).", "a search with the learned potential PET-MAD, 9 runs (54 to 59 atoms): 16 to 2,685 s each on 16 vCPUs (AMD EPYC, Intel Xeon).", "rev-vdW-DF2 relaxation of a slab in VASP, with the learned potential PET-MAD choosing the steps, 18 runs (54 to 59 atoms): 1,598 to 7,394 s each on 16 vCPUs (AMD EPYC, Intel Xeon).", "rev-vdW-DF2 single point on a slab in VASP, with Bader's charges by critic2, 10 runs (54 to 59 atoms): 1,861 to 4,289 s each on 16 vCPUs (AMD EPYC, Intel Xeon).", "RPBE, BEEF-vdW and r²SCAN+rVV10 single points on a slab in VASP, 6 runs (54 to 59 atoms): 11,394 to 24,927 s each on 16 vCPUs (AMD EPYC, Intel Xeon).", "rev-vdW-DF2 test for spin, force constants of a guest, and single point without it in VASP, 5 runs (59 atoms): 2,426 to 3,439 s each on 16 vCPUs (AMD EPYC).", "rev-vdW-DF2 search for a saddle in VASP, with the learned potential PET-MAD choosing the steps, 5 runs (59 atoms): 3,249 to 3,807 s each on 16 vCPUs (AMD EPYC).", "rev-vdW-DF2 relaxations from a saddle's two sides in VASP, with the learned potential PET-MAD choosing the steps, 2 runs (59 atoms): 4,647 to 5,227 s each on 16 vCPUs (AMD EPYC).", "rev-vdW-DF2 relaxation of a molecule, and its single points in four functionals, in VASP (2 atoms): 132 s on 16 vCPUs (AMD EPYC)."]}